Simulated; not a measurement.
{"formula": "BaAgPuO5", "space_group": "C2/c", "property": "orbital make-up of the electronic states", "method": {"name": "r²SCAN+U (U = 1 eV on Pu), with Löwdin's projections of the states", "program": "dft", "known_error": "We haven't tested it with a U on an f shell, and without a U another choice of orbitals often changes a share by 10 to 60% of itself, and typically moves a centre by 0.1 eV, or by 0.3 for an early metal's d and 0.7 for a metal's p."}, "notes": ["The DFT code projects the states on free atoms' orbitals, made orthogonal by Löwdin's method, and our own script averages over energy, so counts and shares are approximate.", "A shell's centre is the mean energy of the middle 80% of its filled states, over all its element's atoms, and its marks are the means around their 10% and 90% points. Its count includes its share of the bonds, so a formally empty shell has one too.", "What a shell has below the lowest energy that is counted, as in the 2s bands of N, O and F, is left out, so its count can be short.", "Energies are from the valence-band top, and states are counted down to −12 eV, or −17 for Ba 5p. A shell may have gaps between its marks, so its centre is a mean and needn't be a level. Weight in a distant band can pull a mark far out, and the centre too.", "The U lowers the filled states of the shell that it acts on and raises the empty ones, so these figures depend on its size.", "In reality the 5f states of Pu are much changed by spin–orbit coupling and by correlation, which are left out, so their figures are only a rough guide.", "The shares of the highest filled and the lowest empty state are means over any states that are degenerate with them. Those within 0.3 eV can differ, since a flatter band nearby can outweigh that state.", "The rest of the states lies in shells that aren't named, such as most elements' outer s, or in no orbital, as between the atoms. Most metals' empty p shells aren't projected on, so their neighbours' counts and shares take in part of that weight.", "The empty d shell of Ba is projected on for the shares, and not for the counts.", "The d shells of Ba and Pu are wide enough to take in part of the neighbours' states, so their weight in the filled states can be too high.", "These states are calculated without spin–orbit coupling, which would split Ba 5p.", "The remaining notes are on the crystal's structure and ground state.", "With spin–orbit coupling a gap in r²SCAN+U is usually too narrow, so it needn't be nearer the real one than the gap without.", "r²SCAN+U can choose the wrong magnetic order, or give one to a crystal that really has none."], "caution": "The crystal's structure or ground state is in some doubt; see the notes after the results.", "structure": {"cell": {"a": 7.792, "b": 9.877, "c": 8.118, "beta": 115.83}, "sites": [["Ag", "4e", 0, 0.0132, 0.25], ["Ba", "4e", 0, 0.4289, 0.25], ["Pu", "4c", 0.25, 0.25, 0], ["O", "4e", 0, 0.7061, 0.25], ["O", "8f", 0.0964, 0.199, 0.1134], ["O", "8f", 0.2193, 0.4453, 0.0615]], "relaxed_in": "r²SCAN+U (U = 1 eV on Pu)", "starting_structure": "a calculated one from the Alexandria database"}, "values": {"filled_shells": {"Ag 4d": {"electrons_per_atom": 9.7, "centre_eV": -2.0, "lower_mark_eV": -3.9, "upper_mark_eV": -0.6}, "Ba 5p": {"electrons_per_atom": 5.9, "centre_eV": -10.97, "lower_mark_eV": -11.2, "upper_mark_eV": -9.8}, "Pu 6d": {"electrons_per_atom": 1.7, "centre_eV": -3.9, "lower_mark_eV": -5.1, "upper_mark_eV": -2.3}, "Pu 5f": {"electrons_per_atom": 4.8, "centre_eV": -2.34, "lower_mark_eV": -3.8, "upper_mark_eV": -0.9}, "O 2p": {"electrons_per_atom": 4.6, "centre_eV": -2.77, "lower_mark_eV": -4.4, "upper_mark_eV": -0.8}}, "shares_within_0.3_eV_of_the_valence_band_top_percent": {"O 2p": 47, "Ag 4d": 38, "Pu 5f": 8, "Pu 6d": 1, "Ba 5d": 1, "the rest": 6}, "shares_within_0.3_eV_of_the_conduction_band_bottom_percent": {"Pu 5f": 77, "O 2p": 16, "Ag 4d": 1, "Ba 5d": 1, "the rest": 4}, "shares_of_the_highest_filled_state_percent": {"O 2p": 50, "Ag 4d": 37, "Pu 5f": 6, "Pu 6d": 1, "the rest": 6}, "shares_of_the_lowest_empty_state_percent": {"Pu 5f": 84, "O 2p": 10, "Ba 5d": 1, "Ag 4d": 1, "the rest": 4}}, "ground_state": {"method": "r²SCAN+U", "program": "dft", "energy_above_hull_meV_per_atom": 98, "magnetic_order": "antiferromagnetic"}, "notes_on_the_results": {"notes": ["The highest energy at which Ba 5p holds most of the states is −10.79 eV, and the next band begins 5.85 eV above that.", "The remaining notes are on the crystal's structure and ground state.", "The ground state's moments on plutonium are the spins alone, without the orbital moments that spin–orbit coupling brings. The real moments on plutonium, and their order, may be quite different, or they may vanish.", "The electrons with a U may settle in several states, and this is the lowest that a search found in this cell."]}, "run_times": {"this_property": ["r²SCAN+U single point with density of states, 2 runs (16 atoms, 100 k-points, 800-point k-mesh for the density of states, spin-polarised): 4.1 to 4.5 min each on 16 vCPUs (Intel Xeon).", "Of these, the runs added for the analysis of the shells (methods run: r²SCAN+U) used 73 vCPU-minutes.", "Of these, the runs added for the analysis of the band edges (methods run: r²SCAN+U) used 66 vCPU-minutes.", "A calculation may also rest on runs that weren't added for it."]}}